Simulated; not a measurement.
{"formula": "Sr2AgZnN", "space_group": "P2_1/m", "property": "optical response and colour of a metal", "method": {"name": "r²SCAN", "program": "dft", "known_error": "In our tests on 21 metals, its reflectance near 633 nm missed the measured one by 4 percentage points in the median, but by 19 to 28 in copper, TiN and AuAl₂, and in an earlier test by 38 in VN."}, "notes": ["The spectrum is that of independent particles, without local fields or spin–orbit coupling. The free electrons' damping isn't calculated, but taken as 0.1 eV. The transitions between bands are smeared by 0.1 eV, and their lifetimes, which would smooth peaks and dips, are left out.", "A reflectance is a flat surface's at normal incidence, and the colour is that of its mirror reflection in daylight. They and ε are means over polarisations. The film is free-standing and has that mean ε, and the sunlight is AM1.5G. The sphere is far smaller than the wavelength, and a value for a range is a mean over photon energy. The dip is the lowest clear local minimum from 390 to 750 nm, and its place is only rough.", "r²SCAN puts the filled d bands of Ag too high, so any transitions from them begin too low, in a true metal by some tenths of an eV.", "The lowest plasmon is taken as the first energy at which ε₁ rises through zero with an ε₂ under 2, or under 5 if that zero is sharp. The strongest peak of energy loss can lie far higher. Over 8 eV ε₁ often grazes zero, so the plasmon can be many eV wide, and another zero could have counted. Its energy hasn't been tested against measurement."], "values": {"unscreened_plasma_energy_of_free_electrons_eV": 2.68, "least_unscreened_plasma_energy_over_polarisations_eV": 1.44, "polarisation_of_plasmon_and_onset": "in the direction in which the crystal conducts best", "lowest_plasmon_eV": 9.62, "interband_onset_eV": null, "reflectance_percent": {"450 nm": 32, "550 nm": 33, "633 nm": 36, "650 nm": 40}, "permittivity_at_633_nm": {"ε1": 3.1, "ε2": 6.0}, "dip_in_reflectance": {"wavelength_nm": 600, "reflectance_percent": 30}, "interband_ε2": {"0.5 eV": 31, "0.75 eV": 27, "1 eV": 12, "1.25 eV": 4.7, "1.5 eV": 4.0, "2 eV": 6.1, "3 eV": 5.9, "5 eV": 3.6}, "colour_CIELAB": {"L*": 64, "a*": -1, "b*": 0, "C*": 1}, "sunlight_absorbed_by_an_opaque_piece_percent": 53, "daylight_through_a_10_nm_film_percent": 50, "width_of_hyperbolic_range_eV": 0.25, "absorption_of_a_small_sphere_in_water_um2_per_um3": {"400 to 700 nm": 28, "700 to 1350 nm": 13}, "mean_interband_ε2_from_800_to_2500_nm": 15}, "structure": {"cell": {"a": 7.294, "b": 4.031, "c": 8.62, "beta": 108.68}, "sites": [["Sr", "2e", 0.1876, 0.25, 0.3738], ["Sr", "2e", 0.1912, 0.25, 0.9618], ["Ag", "2e", 0.6804, 0.25, 0.303], ["Zn", "2e", 0.5478, 0.25, 0.7492], ["N", "2e", 0.8253, 0.25, 0.8339]], "relaxed_in": "r²SCAN", "starting_structure": "a calculated one from the Alexandria database"}, "ground_state": {"method": "r²SCAN", "program": "dft", "energy_above_hull_meV_per_atom": 68, "magnetic_order": "none"}, "notes_on_the_results": {"notes": ["The free electrons' plasma energy is 2.68 eV (3.9 along b, 2.1 at 37° from a and 1.4 at 18° from c). The plasmon is given for light polarised in the direction in which the crystal conducts best. That polarisation's ε₁ first rises through zero at 2.10 eV, but with an ε₂ of 3.3 that is too damped to count as a plasmon. With such a loss a zero counts only if its width is under a fifth of its energy, and this one's width is 1.23 eV. The lowest zero that is sharp, or has little loss, is the plasmon at 9.62 eV.", "Up to 8 eV, the mean ε₂ of the transitions between bands has a local peak of 8.0 at 2.5 eV. For light polarised in the direction in which the crystal conducts best, the ε₂ of the transitions between bands is already over 1 at 0.3 eV, the lowest energy that is looked at, so no onset is given. A clear window, in which it stays under 1 just above the plasmon, is looked for only where the plasmon lies under 5 eV.", "At 633 nm, by axis, ε is −1.5 + 2.0i along b, 3.2 + 6.2i nearly perpendicular to the ab plane and 7.8 + 10i at 7° from a. Depending on the polarisation, the reflectance runs from 28 to 43%, a contrast of 16 points by the unrounded values.", "Between 0.5 and 5 eV, a small sphere of it in water absorbs with its most prominent peak at 1.84 eV, where its cross-section for each volume is 46 μm² per μm³ and ε is −3.4 + 1.7i for the polarisation that absorbs most. The sphere's plasmon needs ε₁ near −3.5 and a small ε₂.", "From 1.59 eV to 1.84 eV the crystal is hyperbolic: ε₁ is negative for one polarisation and positive for another, and in both larger in size than ε₂. The loss matters least at 1.72 eV, where ε is −5.4 + 1.7i along b and 8.0 + 6.4i at 3° from a. Its lower end is set by the positive ε₁, and just beyond it ε is 5.8 + 5.9i at 5° from a. Its upper end is set by the positive ε₁, and just beyond it ε is 8.7 + 8.8i at 4° from a."]}, "run_times": {"this_property": ["r²SCAN single point with independent-particle optics (10 atoms, 240 k-points, 120-point k-mesh for the optics, 144 bands, k·p interpolation between the k-points): 1.8 min on 4 vCPUs (AMD EPYC)."]}}